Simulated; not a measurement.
{"formula": "AgCuBr2", "space_group": "Cm", "property": "effective masses", "method": {"name": "r²SCAN+rVV10 without spin–orbit coupling or phonons, as the bare bands' conductivity masses, averaged over each edge's carriers at 300 K", "program": "The DFT code and BoltzTraP2 26.3.1"}, "notes": ["The layers lie in the bc plane.", "A carrier's mass is the harmonic mean over directions.", "The distance to the next band is the least at one k-point, among the states within 0.1 eV of the edge.", "Coordinates of k are in the reciprocal axes of the conventional cell.", "The remaining notes are on the crystal's structure and ground state.", "r²SCAN binds monovalent Cu in halides too weakly against divalent Cu and the metal, by 0.3 to 0.5 eV for each Cu atom in our tests against measurement. So it makes the real CuCl, CuBr and CuI unstable, and halides with less Cu too stable.", "r²SCAN+rVV10 puts Cu's and Ag's filled d levels too high, so such a compound's gap is typically 1 to 2 eV too narrow, and can close."], "caution": "Some of these results are doubtful; see the notes after them.", "values": {"electron_mass_mₑ": 0.38, "electron_masses_by_direction_mₑ": {"along a": 0.32, "along b": 0.37, "normal to the ab plane": 0.48}, "electron_mass_within_layers_mₑ": 0.42, "electron_density_of_states_mass_mₑ": 0.37, "effective_density_of_conduction_states_at_300_K_per_cm3": 5.7e+18, "conduction_bottom_at": "Γ", "distance_to_the_next_conduction_band_eV": 2.35, "hole_mass_mₑ": 1.7, "hole_masses_by_direction_mₑ": {"along b": 0.66, "normal to the bc plane": 4.3, "along c": 20}, "hole_mass_within_layers_mₑ": 1.3, "hole_density_of_states_mass_mₑ": 3.1, "effective_density_of_valence_states_at_300_K_per_cm3": 1.3e+20, "valence_top_at": "zone-boundary point k = (1, 0, 0)", "distance_to_the_next_valence_band_eV": 0.44}, "structure": {"cell": {"a": 13.849, "b": 3.803, "c": 3.912, "beta": 97.38}, "sites": [["Ag", "2a", 0, 0, 0], ["Cu", "2a", 0.4373, 0, 0.4471], ["Br", "2a", 0.6007, 0, 0.6831], ["Br", "2a", 0.834, 0, 0.2951]], "relaxed_in": "r²SCAN+rVV10", "starting_structure": "a calculated one from the Alexandria database"}, "ground_state": {"method": "r²SCAN+rVV10", "program": "dft", "energy_above_hull_meV_per_atom": 76, "magnetic_order": "none"}, "notes_on_the_results": {"notes": ["The gap of these bands, 1.38 eV, is well under HSE06's with spin–orbit coupling, 2.39, so their edges may be other states than the real ones, or have other shapes."], "on_the_method": {"known_error": "These bands' gap is far from HSE06's, which our tests don't cover, and a light band's mass can then be off by a factor of two or more."}}, "run_times": {"this_property": ["r²SCAN+rVV10 single point with band energies, 5 runs (4 atoms, 100 k-points): from 9 s (bands at 152 k-points) to 30 s (bands at 286 k-points) on 4 vCPUs, summing to 1.8 min.", "BoltzTraP2, band interpolation and Boltzmann transport (4 atoms, 3 bands, 653 irreducible k-points): 10 s on 4 vCPUs (AMD EPYC).", "Together these used 7.9 vCPU-minutes."]}}